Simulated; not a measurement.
{"formula": "Cs2NaFeCl6", "space_group": "Fm-3m", "property": "electric field gradients and quadrupole couplings", "method": {"name": "r²SCAN+U+rVV10 (U = 2.5 eV on Fe)", "program": "dft", "known_error": "In our tests on 74 crystals, none a known magnet or with a U, 83 quadrupole couplings lay typically 10% from the measured ones, but small ones can be far off, and in four salts with nearly degenerate d orbitals Fe's Mössbauer splittings were mostly 1.6 to 3 times too large."}, "notes": ["The gradients are for atoms at rest. Vzz is the tensor's principal value of largest size. A coupling is the size of eQVzz/h, for the isotope's tabulated quadrupole moment Q (Stone, IAEA, INDC(NDS)-0833, 2021).", "The gradients are those of the magnetic state, whose order, uneven filling of the orbitals or slight distortion can give a site a gradient or an asymmetry that the structure's symmetry forbids. Where it makes a site's atoms differ, the largest is given. An NQR line leaves out the hyperfine field of that order, which would split it.", "The remaining notes are on the crystal's structure and ground state.", "In our tests on five chlorides and bromides, the gap in r²SCAN with a U was up to 1.5 eV too narrow.", "r²SCAN+U+rVV10 can choose the wrong magnetic order, or give one to a crystal that really has none."], "values": {"sites": {"Cs": {"Vzz_1e21_V_per_m2": 0.0}, "Na": {"Vzz_1e21_V_per_m2": 0.0}, "Fe": {"Vzz_1e21_V_per_m2": -0.018, "asymmetry": 0.0}, "Cl": {"Vzz_1e21_V_per_m2": 11.1, "asymmetry": 0.0, "Vzz_axis": "along ⟨100⟩ (towards a neighbouring Fe)", "isotope": "35Cl", "quadrupole_coupling_size_MHz": 21.9, "highest_NQR_line_MHz": 10.9}}}, "structure": {"cell": {"a": 10.265}, "sites": [["Cs", "8c", 0.25, 0.25, 0.25], ["Na", "4a", 0, 0, 0], ["Fe", "4b", 0.5, 0.5, 0.5], ["Cl", "24e", 0.2664, 0, 0]], "relaxed_in": "r²SCAN+U+rVV10 (U = 2.5 eV on Fe)", "starting_structure": "a measured one from the Crystallography Open Database"}, "ground_state": {"method": "r²SCAN+U+rVV10", "program": "dft", "energy_above_hull_meV_per_atom": 0, "magnetic_order": "antiferromagnetic"}, "notes_on_the_results": {"notes": ["Among the atoms of Cl, Vzz lies along 3 different directions.", "By Löwdin's projections, Cl's p orbital along the axis of Vzz holds 1.77 electrons, and the two across it 1.88 each on average. These counts move charge from anions to cations, so they compare only between sites with like neighbours, and to about 0.03 electron. In our tests an imbalance of under 0.2 electron followed the gradient poorly."]}, "run_times": {"this_property": ["r²SCAN+U+rVV10 single point with electric field gradients (20 atoms, 108 k-points, spin-polarised): 20 s on 16 vCPUs (AMD EPYC).", "r²SCAN+U+rVV10 single point (20 atoms, 108 k-points, spin-polarised): 24 s on 16 vCPUs (AMD EPYC).", "Together these used 12 vCPU-minutes."]}}